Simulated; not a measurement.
{"formula": "C14H28CoN2O16P4", "space_group": "P-1", "property": "electric field gradients and quadrupole couplings", "method": {"name": "r²SCAN+rVV10", "program": "dft", "known_error": "In our tests on 74 crystals, none a known magnet or with a U, 83 quadrupole couplings lay typically 10% from the measured ones, but small ones can be far off, and in four salts with nearly degenerate d orbitals Fe's Mössbauer splittings were mostly 1.6 to 3 times too large."}, "notes": ["The gradients are for atoms at rest. Vzz is the tensor's principal value of largest size. A coupling is the size of eQVzz/h, for the isotope's tabulated quadrupole moment Q (Stone, IAEA, INDC(NDS)-0833, 2021). A site's number counts its element's sites in the structure's order.", "The gradients are those of the magnetic state, whose order, uneven filling of the orbitals or slight distortion can give a site a gradient or an asymmetry that the structure's symmetry forbids. Where it makes a site's atoms differ, the largest is given. An NQR line leaves out the hyperfine field of that order, which would split it.", "Our tests had no ²H, and no ¹⁴N in a molecule. Where water or a CH₃, NH₃ or NH₄ group turns, a measured coupling is an average, and can be far smaller.", "The remaining notes are on the crystal's structure and ground state.", "Without a U, the gap in r²SCAN+rVV10 of a compound with moments on an open d shell can be several times too narrow.", "r²SCAN+rVV10 can choose the wrong magnetic order, or give one to a crystal that really has none."], "caution": "Some of these results are doubtful; see the notes after them.", "structure": {"cell": {"a": 7.397, "b": 7.347, "c": 11.54, "alpha": 96.83, "beta": 94.59, "gamma": 104.99}, "sites": [["N", "2i", 0.1916, 0.204, 0.7342], ["H", "2i", 0.0656, 0.7231, 0.6275], ["H", "2i", 0.0817, 0.5301, 0.1411], ["H", "2i", 0.1409, 0.6505, 0.3478], ["H", "2i", 0.0867, 0.0882, 0.7471], ["H", "2i", 0.1814, 0.8999, 0.3611], ["H", "2i", 0.1677, 0.3227, 0.7837], ["H", "2i", 0.2561, 0.796, 0.4796], ["H", "2i", 0.2374, 0.308, 0.289], ["H", "2i", 0.2463, 0.3557, 0.0453], ["H", "2i", 0.3172, 0.184, 0.7701], ["H", "2i", 0.3664, 0.2132, 0.0178], ["H", "2i", 0.444, 0.9039, 0.7793], ["H", "2i", 0.4938, 0.243, 0.6235], ["H", "2i", 0.5202, 0.2966, 0.4153], ["Co", "1a", 0, 0, 0], ["C", "2i", 0.0402, 0.2407, 0.5431], ["C", "2i", 0.0581, 0.2689, 0.4267], ["C", "2i", 0.1441, 0.7778, 0.4085], ["C", "2i", 0.201, 0.2307, 0.611], ["C", "2i", 0.2286, 0.2874, 0.3801], ["C", "2i", 0.3726, 0.2501, 0.5667], ["C", "2i", 0.3866, 0.2791, 0.4506], ["P", "2i", 0.2239, 0.7318, 0.861], ["P", "2i", 0.2948, 0.7868, 0.1154], ["O", "2i", 0.1055, 0.8694, 0.8626], ["O", "2i", 0.1181, 0.5242, 0.8428], ["O", "2i", 0.1375, 0.8801, 0.1195], ["O", "2i", 0.2238, 0.5712, 0.1311], ["O", "2i", 0.2429, 0.2328, 0.0011], ["O", "2i", 0.3614, 0.7791, 0.9845], ["O", "2i", 0.3711, 0.764, 0.7709], ["O", "2i", 0.4726, 0.8795, 0.1959]], "relaxed_in": "r²SCAN+rVV10", "starting_structure": "a measured one from the Crystallography Open Database"}, "values": {"sites": {"N": {"Vzz_1e21_V_per_m2": 2.52, "asymmetry": 0.64, "isotope": "14N", "quadrupole_coupling_size_MHz": 1.24, "highest_NQR_line_MHz": 1.13}, "H1": {"Vzz_1e21_V_per_m2": 2.86, "asymmetry": 0.07, "isotope": "2H", "quadrupole_coupling_size_MHz": 0.198, "highest_NQR_line_MHz": 0.152}, "H2": {"Vzz_1e21_V_per_m2": 1.82, "asymmetry": 0.19, "isotope": "2H", "quadrupole_coupling_size_MHz": 0.126, "highest_NQR_line_MHz": 0.1}, "H3": {"Vzz_1e21_V_per_m2": 2.76, "asymmetry": 0.03, "isotope": "2H", "quadrupole_coupling_size_MHz": 0.191, "highest_NQR_line_MHz": 0.144}, "H4": {"Vzz_1e21_V_per_m2": 3.1, "asymmetry": 0.04, "isotope": "2H", "quadrupole_coupling_size_MHz": 0.214, "highest_NQR_line_MHz": 0.163}, "H5": {"Vzz_1e21_V_per_m2": 2.74, "asymmetry": 0.04, "isotope": "2H", "quadrupole_coupling_size_MHz": 0.19, "highest_NQR_line_MHz": 0.144}, "H6": {"Vzz_1e21_V_per_m2": 2.29, "asymmetry": 0.01, "isotope": "2H", "quadrupole_coupling_size_MHz": 0.159, "highest_NQR_line_MHz": 0.119}, "H7": {"Vzz_1e21_V_per_m2": 2.84, "asymmetry": 0.05, "isotope": "2H", "quadrupole_coupling_size_MHz": 0.196, "highest_NQR_line_MHz": 0.15}, "H8": {"Vzz_1e21_V_per_m2": 2.87, "asymmetry": 0.06, "isotope": "2H", "quadrupole_coupling_size_MHz": 0.198, "highest_NQR_line_MHz": 0.151}, "H9": {"Vzz_1e21_V_per_m2": 3.6, "asymmetry": 0.14, "isotope": "2H", "quadrupole_coupling_size_MHz": 0.249, "highest_NQR_line_MHz": 0.195}, "H10": {"Vzz_1e21_V_per_m2": 2.48, "asymmetry": 0.03, "isotope": "2H", "quadrupole_coupling_size_MHz": 0.171, "highest_NQR_line_MHz": 0.13}, "H11": {"Vzz_1e21_V_per_m2": 4.01, "asymmetry": 0.12, "isotope": "2H", "quadrupole_coupling_size_MHz": 0.277, "highest_NQR_line_MHz": 0.216}, "H12": {"Vzz_1e21_V_per_m2": 2.23, "asymmetry": 0.11, "isotope": "2H", "quadrupole_coupling_size_MHz": 0.154, "highest_NQR_line_MHz": 0.12}, "H13": {"Vzz_1e21_V_per_m2": 2.82, "asymmetry": 0.08, "isotope": "2H", "quadrupole_coupling_size_MHz": 0.195, "highest_NQR_line_MHz": 0.15}, "H14": {"Vzz_1e21_V_per_m2": 2.87, "asymmetry": 0.06, "isotope": "2H", "quadrupole_coupling_size_MHz": 0.198, "highest_NQR_line_MHz": 0.152}, "Co": {"Vzz_1e21_V_per_m2": 10.3, "asymmetry": 0.47, "Vzz_axis": "at 61° to its shortest bond (to O)", "isotope": "59Co", "quadrupole_coupling_size_MHz": 105, "highest_NQR_line_MHz": 21.9}, "C1": {"Vzz_1e21_V_per_m2": 2.76, "asymmetry": 0.29}, "C2": {"Vzz_1e21_V_per_m2": 2.73, "asymmetry": 0.21}, "C3": {"Vzz_1e21_V_per_m2": 0.87, "asymmetry": 0.22}, "C4": {"Vzz_1e21_V_per_m2": -3.07, "asymmetry": 0.73}, "C5": {"Vzz_1e21_V_per_m2": 3.15, "asymmetry": 0.07}, "C6": {"Vzz_1e21_V_per_m2": 2.82, "asymmetry": 0.24}, "C7": {"Vzz_1e21_V_per_m2": 2.96, "asymmetry": 0.07}, "P1": {"Vzz_1e21_V_per_m2": 5.83, "asymmetry": 0.63}, "P2": {"Vzz_1e21_V_per_m2": 5.73, "asymmetry": 0.98}, "O1": {"Vzz_1e21_V_per_m2": 8.46, "asymmetry": 0.34, "isotope": "17O", "quadrupole_coupling_size_MHz": 5.24, "highest_NQR_line_MHz": 1.54}, "O2": {"Vzz_1e21_V_per_m2": 8.29, "asymmetry": 0.32, "isotope": "17O", "quadrupole_coupling_size_MHz": 5.13, "highest_NQR_line_MHz": 1.51}, "O3": {"Vzz_1e21_V_per_m2": 8.59, "asymmetry": 0.26, "isotope": "17O", "quadrupole_coupling_size_MHz": 5.32, "highest_NQR_line_MHz": 1.57}, "O4": {"Vzz_1e21_V_per_m2": 10.6, "asymmetry": 0.82, "isotope": "17O", "quadrupole_coupling_size_MHz": 6.57, "highest_NQR_line_MHz": 1.79}, "O5": {"Vzz_1e21_V_per_m2": -14.5, "asymmetry": 0.72, "isotope": "17O", "quadrupole_coupling_size_MHz": 8.98, "highest_NQR_line_MHz": 2.49}, "O6": {"Vzz_1e21_V_per_m2": 12.0, "asymmetry": 0.65, "isotope": "17O", "quadrupole_coupling_size_MHz": 7.41, "highest_NQR_line_MHz": 2.08}, "O7": {"Vzz_1e21_V_per_m2": 10.8, "asymmetry": 0.78, "isotope": "17O", "quadrupole_coupling_size_MHz": 6.71, "highest_NQR_line_MHz": 1.84}, "O8": {"Vzz_1e21_V_per_m2": 8.31, "asymmetry": 0.25, "isotope": "17O", "quadrupole_coupling_size_MHz": 5.14, "highest_NQR_line_MHz": 1.52}}}, "ground_state": {"method": "r²SCAN+rVV10", "program": "dft", "energy_above_hull_meV_per_atom": 74, "magnetic_order": "ferromagnetic", "kind_of_order_is_decided_in_this_method": false}, "notes_on_the_results": {"notes": ["By Löwdin's projections, Co's d orbitals hold 7.24 electrons, and dxy + dx²−y² − (dxz + dyz)/2 − dz² is +0.35, with z along the axis of Vzz. These counts move charge from anions to cations, so they compare only between sites with like neighbours, and to about 0.03 electron. A positive imbalance makes Vzz more positive, but uneven p orbitals, which aren't counted, often outweigh it.", "Where the asymmetry is near 1, Vzz's sign and axis say little.", "The remaining notes are on the crystal's structure and ground state.", "The magnetic order is undecided, since the lowest states are too close to rank with confidence. The spins lie 7.3 Å or more apart and hardly couple, so they would be paramagnetic at all but the lowest temperatures."]}, "run_times": {"this_property": ["r²SCAN+rVV10 single point with electric field gradients (65 atoms, 80 k-points, spin-polarised): 2.7 min on 16 vCPUs (AMD EPYC).", "r²SCAN+rVV10 single point (65 atoms, 80 k-points, spin-polarised): 3.3 min on 16 vCPUs (AMD EPYC).", "Together these used 96 vCPU-minutes."]}}